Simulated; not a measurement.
{"subject": "Diffusion of one Zn adatom on fcc Co(100)", "series": ["Adatoms on fcc Co(100), in which the adatom changes", "Zn adatoms on metals' fcc (100) faces, in which the substrate's metal changes"], "substrate": "The cell has Co₈₀ and one adatom, in 10.06 × 10.06 Å at 90°, and is 22.8 Å high. It was cut from the fcc crystal (a = 3.557 Å in RPBE), with close-packed rows along x, and its lowest 32 atoms are held. In RPBE the slab's moments of over 0.3 μB are all parallel. The clean slab was relaxed in each semilocal method, also from one random shake, which found nothing lower by over 0.02 eV. No other reconstruction was tried, whatever the real face does.", "method": {"RPBE": "Plane-wave PAW in the DFT code, with a cutoff of 420 eV (the middle of a smooth one), 3 × 3 k-points centred on Γ, Gaussian smearing of 0.15 eV extrapolated to zero, and a dipole correction. Spin is collinear, with a free moment. Each site and saddle is converged to 0.03 eV/Å on DFT's own forces, and each saddle's DFT curvature along its path is negative or nearly zero, unless a doubt says otherwise. Forces had an SCF tolerance of 1e-6 eV an atom, which is looser than the default. Each energy had the default, and the program's search for lower electronic states. In a magnetic slab that search keeps the order of the slab's moments.", "r²SCAN+rVV10": "Converged in the same way at its own lattice constant (-1.5%), with a cutoff of 510 eV. Its points began at RPBE's, and it had no search of its own for other sites or paths.", "search": "The learned potential PET-OMat-S v1.0.0, corrected to this case's 15 RPBE points, proposed the structures. From 5 unlike places it found 1 site and traced 1 path between sites, and 2 exchanges with one surface atom, of which DFT followed the lowest if it came within about 0.6 eV of the hops. Every energy here is DFT's, but which sites a saddle joins, and the stability of each point in other directions, rest on that corrected potential. An exchange that DFT didn't follow can still end far below the adatom's lowest site.", "left_out": "The energies have no zero-point or thermal part, and no spin–orbit coupling. The cell is neutral, and the surface has no defects but those named."}, "known_errors": ["Against 87 measured barriers on flat faces, mostly of metals, r²SCAN+rVV10's median error is 26% (0.08 eV), more often too high than too low, which misses our mark of 20%. Between cases that share an adatom or a substrate and differ by over 0.1 eV, it has the right order in 169 of 186 pairs, with a mean error of 47% of the mean difference. The measurements have errors too, and those of different laboratories sometimes differ severalfold. On the 67 that all three have, the median errors are 25% in r²SCAN+rVV10, 26% in PBEsol and 19% in RPBE.", "Against 26 measured adsorption energies of metal atoms, nearly all on metals, r²SCAN+rVV10's median error is 26% (0.53 eV; always guessing the measured median gives 15%), and it binds too strongly in 21. That misses our mark of 10%.", "A harder search from other starts, begun on another potential, was made for 24 random cases of this sort. It changed none of 31 barriers by over 0.03 eV, and 2 more had a value in only one of the searches. Rearranged structures are only met by chance, and it met one over 0.1 eV below the usual search's lowest in 1 of those cases. In one its lowest site was 1.6 eV (20%) higher.", "In 15 random cases on flat metals, two more layers with a finer k-mesh and more vacuum changed barriers by a mean of 0.01 eV (2% of their mean size) and at most 0.03 eV, and adsorption energies by a mean of 0.04 eV (1% or less of their mean size) and at most 0.14 eV. In 1 case the larger cell gave no barrier. In one more the two cells' lowest sites were unlike structures, 2.8 eV apart.", "In 11 random cases on flat metals, a wider cell changed barriers by a mean of 0.01 eV (3% of their mean size) and at most 0.07 eV, and adsorption energies by a mean of 0.04 eV (1% of their mean size) and at most 0.11 eV. In one more the two cells' lowest sites were unlike structures, 1.1 eV apart."], "meanings": "An adsorption energy is from the clean slab and the free atom, and is negative where the atom binds. A barrier for hopping is the highest saddle on the lowest route that was found from the adatom's lowest site to a copy of it, less that site's energy. A structure counts as rearranged, and not as a site, if an atom of the slab has left its place, or if the adatom lies over 2 Å below where it would touch the slab from above (by covalent radii).", "doubts": ["Some of these results are doubtful; see the notes after them."], "energies_eV": {"barrier for hopping, in the easiest direction": {"RPBE": 0.253, "r²SCAN+rVV10": 0.355}, "adsorption energy": {"RPBE": -1.017, "r²SCAN+rVV10": -1.697}}, "rates_per_second": {"about": "At 25, 100, 250 and 400 °C, for crossing one copy of that saddle from the site that its barrier counts from, by transition-state theory with no tunnelling or recrossing. Every method takes RPBE's prefactors, which treat the adatom alone, on a held slab, as a quantum harmonic oscillator. The prefactors haven't been checked against measurements, and an error of 0.1 eV in a barrier changes a rate 49-fold at 25 °C and 5.6-fold at 400 °C.", "hopping, in the easiest direction": {"prefactor": "3.5e12, 3.5e12, 3.5e12, 3.5e12 (from vibrations of 2.6, 2.6 and 4.0 THz at the site, and 2.0 and 4.0 THz across the saddle)", "RPBE": "1.9e8, 1.3e9, 1.3e10, 4.5e10", "r²SCAN+rVV10": "3.5e6, 5.6e7, 1.3e9, 7.7e9"}}, "routes_in_RPBE": {"barrier for hopping, in the easiest direction": "Routes of this height span the whole plane. On the corrected potential one of them has 1 move, of 2.5 Å, and advances by (0.0, 2.5) Å."}, "sites_and_saddles_in_RPBE": {"lowest site": {"place": "a fourfold hollow", "nearest_neighbours_A": "4 Co at 2.54", "height_over_the_clean_slab's_outermost_atom_A": 1.81, "most_displaced_atom_of_the_slab": "Co, by 0.02 Å", "adatom's_Bader_charge_e": 0.08, "adatom's_Hirshfeld_moment_muB_along_the_top_layer's": -0.06, "change_in_the_work_function_eV": -0.15, "atoms_around_the_adatom_A": "Zn 0.00 0.00 0.00; Co 1.27 1.27 -1.80; Co 1.27 -1.27 -1.80; Co -1.27 1.27 -1.80; Co -1.27 -1.27 -1.80; Co 0.00 0.00 -3.53"}, "saddle of the hop": {"energy_over_the_lowest_site_eV": 0.253, "place": "a bridge", "nearest_neighbours_A": "2 Co at 2.47", "height_over_the_clean_slab's_outermost_atom_A": 2.1, "most_displaced_atom_of_the_slab": "Co, by 0.03 Å", "adatom's_Bader_charge_e": 0.1, "adatom's_Hirshfeld_moment_muB_along_the_top_layer's": 0.05, "change_in_the_work_function_eV": -0.23, "adatom's_rough_share_of_the_motion_along_the_path": 0.99, "atoms_around_the_adatom_A": "Zn 0.00 0.00 0.00; Co -1.27 0.00 -2.11; Co 1.28 0.00 -2.11; Co -1.25 2.49 -2.09; Co -1.25 -2.50 -2.09; Co 1.26 2.49 -2.09; Co 1.26 -2.50 -2.09; Co 0.00 1.26 -3.84; Co 0.00 -1.26 -3.84"}}, "clean_surface": {"work_function_eV": {"RPBE": 4.36, "r²SCAN+rVV10": 4.43}, "top_layer's_d_band_centre_from_the_Fermi_level_eV": {"RPBE": {"Co": -1.45}}, "largest_Hirshfeld_moment_of_an_atom_muB": {"RPBE": 1.9, "r²SCAN+rVV10": 1.97}}, "free_atom": {"moment_muB": {"RPBE": 0.0, "r²SCAN+rVV10": 0.0}}, "notes_on_the_results": {"doubts": ["For the lowest site, the program warned in r²SCAN+rVV10 that it couldn't confirm the electronic state as the lowest."]}, "run_times": ["r²SCAN+rVV10 relaxation of a bulk metal in the DFT code (1 atoms): 13 s on 8 vCPUs (AMD EPYC).", "r²SCAN+rVV10 relaxation of a clean slab (80 atoms): 447 s on 16 vCPUs (AMD EPYC).", "RPBE relaxation of a bulk metal in the DFT code (1 atoms): 6 s on 8 vCPUs (AMD EPYC).", "RPBE relaxation of a clean slab, 2 runs (80 atoms): 51 to 376 s each on 16 vCPUs (AMD EPYC, Intel Xeon).", "search for sites and paths on the learned potential PET-OMat-S v1.0.0 (81 atoms): 164 s on 8 vCPUs (AMD EPYC).", "RPBE single points that steer the search in the DFT code, 6 runs (81 atoms): 13 to 21 s each on one H100.", "search for sites and paths on the learned potential PET-OMat-S v1.0.0, corrected to the DFT points so far, 2 runs (81 atoms): 128 to 207 s each on 8 vCPUs (AMD EPYC, Intel Xeon).", "RPBE points that settle a minimum, and its search for lower states, in the DFT code (81 atoms): 32 s on one H100.", "RPBE points that settle a saddle, and its search for lower states, in the DFT code (81 atoms): 34 s on one H100.", "RPBE single point of a clean slab, with the search for lower states, in the DFT code (80 atoms): 361 s on 16 vCPUs (AMD EPYC).", "RPBE states of a free atom in the DFT code (1 atoms): 7 s on 8 vCPUs (AMD EPYC).", "RPBE single points for the adatom's vibrations in the DFT code, 2 runs (81 atoms): 27 to 44 s each on one H100.", "r²SCAN+rVV10 single point of a clean slab, with the search for lower states, in the DFT code (80 atoms): 563 s on 16 vCPUs (Intel Xeon).", "r²SCAN+rVV10 states of a free atom in the DFT code (1 atoms): 29 s on 8 vCPUs (AMD EPYC).", "r²SCAN+rVV10 points that settle a minimum, and its search for lower states, in the DFT code (81 atoms): 49 s on one H100.", "r²SCAN+rVV10 points that settle a saddle, and its search for lower states, in the DFT code (81 atoms): 54 s on one H100."]}